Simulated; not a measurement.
{"formula": "C13H9CuN3O3S2", "space_group": "P-1", "property": "Bader charges", "method": {"name": "r²SCAN+rVV10, with Bader's analysis of the density", "program": "our DFT code", "known_error": "In our tests on over 100 crystals, our DFT code's and VASP's mean charges of an element differed by 0.01 e in the median, and by about 0.3 e at most, in perchlorates, where our DFT code's match a calculation with all the electrons."}, "notes": ["Sites are numbered by element in the order of the structure's list, and are given only where an element's atoms differ by 0.05 e or more.", "A Bader charge is not an oxidation state: in a salt it's usually smaller, and in an alloy it also counts how the atoms share the space.", "Our own script averages the atoms' charges, and gives any maximum of the density on a bond between two like atoms of a non-metal or metalloid to those atoms.", "The remaining notes are on the crystal's structure and ground state.", "r²SCAN binds monovalent Cu in oxides too weakly against divalent Cu and the metal, by about 0.1 eV for each Cu atom in our test against measurement. So it makes Cu₂O unstable against CuO and Cu, though the real one is stable.", "Without a U, the gap in r²SCAN+rVV10 of a compound with moments on an open d shell can be several times too narrow.", "r²SCAN+rVV10 can choose the wrong magnetic order, or give one to a crystal that really has none."], "caution": "The crystal's structure or ground state is in some doubt; see the notes after the results.", "values": {"mean_charges_e": {"Cu": 1.15, "C": 0.19, "O": -1.39, "N": -1.35, "H": 0.11, "S": 1.82}, "charges_of_unlike_sites_e": {"C1": 0.7, "C2": 0.56, "C3": 0.52, "C4": 0.4, "C5": -0.02, "C6": -0.01, "C7": 0.02, "C8": -0.18, "C9": 0.0, "C10": 0.0, "C11": -0.03, "C12": -0.04, "C13": 0.55, "N1": -1.32, "N2": -1.31, "N3": -1.43, "S1": 3.41, "S2": 0.24}, "mean_basin_volumes_Å3": {"Cu": 11.1, "C": 10.1, "O": 17.7, "N": 13.6, "H": 6.0, "S": 17.1}}, "structure": {"cell": {"a": 7.298, "b": 7.444, "c": 12.869, "alpha": 82.4, "beta": 85.68, "gamma": 74.21}, "sites": [["Cu", "2i", 0.1919, 0.0436, 0.1398], ["C", "2i", 0.0167, 0.7226, 0.7192], ["C", "2i", 0.0942, 0.6749, -0.0057], ["C", "2i", 0.0981, 0.6364, 0.8183], ["C", "2i", 0.1825, 0.015, 0.3766], ["C", "2i", 0.213, 0.1069, 0.4589], ["C", "2i", 0.2514, 0.5204, 0.0101], ["C", "2i", 0.2516, 0.478, 0.8288], ["C", "2i", 0.2305, 0.8176, 0.3876], ["C", "2i", 0.2896, 0.004, 0.5508], ["C", "2i", 0.3306, 0.421, 0.9265], ["C", "2i", 0.3088, 0.7161, 0.4794], ["C", "2i", 0.3402, 0.8088, 0.5608], ["C", "2i", 0.3614, 0.9561, 0.922], ["O", "2i", -0.0221, 0.7439, 0.2791], ["O", "2i", 0.2798, 0.769, 0.1913], ["O", "2i", 0.2735, 0.4971, 0.3161], ["N", "2i", 0.0211, 0.7319, 0.9004], ["N", "2i", 0.1046, 0.1147, 0.2827], ["N", "2i", 0.27, 1.001, 0.9979], ["H", "2i", 0.0256, 0.7546, 0.0576], ["H", "2i", 0.0651, 0.6547, 0.6488], ["H", "2i", 0.1839, 0.2588, 0.4484], ["H", "2i", 0.3091, 0.4798, 0.0874], ["H", "2i", 0.3123, 0.0764, 0.6144], ["H", "2i", 0.3085, 0.4028, 0.7619], ["H", "2i", 0.3437, 0.5641, 0.486], ["H", "2i", 0.4071, 0.7285, 0.631], ["H", "2i", 0.4533, 0.3009, 0.9362], ["S", "2i", 0.183, 0.6949, 0.2876], ["S", "2i", 0.4866, 0.8906, 0.8177]], "relaxed_in": "r²SCAN+rVV10", "starting_structure": "a measured one from the Crystallography Open Database"}, "ground_state": {"method": "r²SCAN+rVV10", "program": "our DFT code", "energy_above_hull_meV_per_atom": 279, "magnetic_order": "ferromagnetic", "kind_of_order_is_decided_in_this_method": false}, "notes_on_the_results": {"notes": ["The basins leave out 3% of the cell, where the density is under 0.001 electrons per bohr³.", "The remaining notes are on the crystal's structure and ground state.", "The crystal's relaxation moved far from the starting structure.", "Its volume ends 13% smaller and its cell's b ends 13% shorter than in the measured structure from which it began. The calculation leaves out thermal and zero-point expansion.", "The magnetic order is undecided, since the lowest states are too close to rank with confidence.", "The gap depends on the order: in r²SCAN+rVV10 and on the same k-points, another state, with opposed spins and no net moment, has a gap that is 0.08 eV wider."]}, "run_times": {"this_property": ["Our DFT code, r²SCAN+rVV10 single point with Bader charges (62 atoms, 60 k-points, spin-polarised): 4.4 min on 16 vCPUs (Intel Xeon)."]}}